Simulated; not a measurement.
{"formula": "PbNi(SeO3)2", "space_group": "Pnma", "property": "band gap", "method": {"name": "HSE06, without phonons or spin–orbit coupling, but for the values that name the coupling", "program": "dft", "known_error": "In our tests on 44 magnetic insulators of 3d metals, HSE06 missed the measured gap, mostly an edge of absorption, by 0.7 eV on average, and was usually too wide."}, "notes": ["Excitations within a partly filled d shell can absorb light far below this gap.", "That is with the moments along c, and is only an estimate, since a magnet's band edges may be other states in the two methods.", "Coordinates of k are in the reciprocal axes of the conventional cell.", "The remaining notes are on the crystal's structure and ground state.", "r²SCAN+U can choose the wrong magnetic order, or give one to a crystal that really has none."], "caution": "The crystal's structure or ground state is in some doubt; see the notes after the results.", "values": {"band_gap_eV": 4.52, "gap_type": "indirect, but nearly direct", "valence_top_at": "Γ", "conduction_bottom_at": "zone-boundary point k = (0.5, 0, 0)", "least_direct_gap_eV": 4.55, "least_direct_gap_at": "Γ", "band_gap_with_spin_orbit_eV": 4.1, "sizes_of_the_largest_moments_within_atomic_spheres_μB": {"Ni": 1.73}}, "structure": {"cell": {"a": 12.779, "b": 5.463, "c": 7.89}, "sites": [["Pb", "4c", 0.1227, 0.25, -0.0026], ["Ni", "4c", 0.4028, 0.25, 0.7989], ["Se", "4c", 0.2074, 0.25, 0.5045], ["Se", "4c", 0.4294, 0.25, 0.2021], ["O", "4c", 0.3388, 0.25, 0.5552], ["O", "4c", 0.4877, 0.25, 0.0145], ["O", "8d", 0.0078, 0.5099, 0.8056], ["O", "8d", 0.2084, 0.0069, 0.3687]], "relaxed_in": "r²SCAN+U (U = 2.4 eV on Ni)", "starting_structure": "a measured one from the Crystallography Open Database"}, "ground_state": {"method": "r²SCAN+U", "program": "dft", "energy_above_hull_meV_per_atom": 0, "band_gap_eV": 3.68, "band_gap_with_spin_orbit_eV": 3.27, "magnetic_order": "antiferromagnetic"}, "notes_on_the_results": {"notes": ["At their nearest, the two edges' k-points lie 0.25 Å⁻¹ apart.", "The gap with spin–orbit coupling is HSE06's, less the 0.42 eV that the coupling takes from the gap in r²SCAN+U on this structure.", "The remaining notes are on the crystal's structure and ground state.", "The ground state's band edges weren't searched for again with spin–orbit coupling, so its gap with that may be too wide."]}, "run_times": {"this_property": ["HSE06 single point with band energies (40 atoms, 18 k-points, bands at 9 k-points, spin-polarised): 1.7 min on 32 vCPUs (Intel Xeon)."]}}